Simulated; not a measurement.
{"material": "amorphous Ta₀.₆Ga₀.₄O₂.₁ on 4H-SiC", "family": "amorphous insulators on GaN and silicon carbide", "design": {"channel": "4H-SiC", "host": "Ta", "guest": "Ga", "share": 0.4, "nitrogen": 0}, "what": "one periodic stack of amorphous Ta₀.₆Ga₀.₄O₂.₁ and 4H-SiC(0001), with two interfaces", "formula": "Ga12Ta18C120H24O75Si120", "method": "Quenched from the melt with the learned potential PET-MAD, and partly relaxed in r²SCAN with the channel's inner planes held. The barriers use this stack's line-up, HSE06 edges for the channel, and dielectric-dependent PBE0 edges for the vibrating glass. The channel is two mirrored halves, whose backs are capped with hydrogen and face each other across a gap.", "check_against_measurements": {"summary": "Barriers for holes were compared with 18 photoemission values from three groups, mostly of simple oxides on GaN. A change of insulator within one group's values was 0.63 eV off, against 1.03 eV for predicting no change, but among the metal oxides alone it was hardly better than predicting no change. Barriers for electrons failed the same check (1.6 eV off, no better than no change), and oxynitrides, the interface's own dipole and the other properties are unchecked.", "properties": {"barrier for holes": {"bar": "missed, with an error in a change of 0.63 eV, where 0.5 was allowed and predicting no change gives 1.03", "least_change_taken_as_resolved": "0.65 eV"}}, "failed": {"barrier for electrons": "an error in a change of 1.63 eV, against a bar of 0.50 and 1.60 for predicting no change"}}, "known_limit": "Against 12 measured cases on GaN and SiC, ten of this method's conduction edges were within about 0.8 eV, as often high as low. MgO's was about 3 eV too low, and that of an oxide of Al and Ti 1.5 eV too high. So a change in the barrier for electrons between insulators was no better than predicting none.", "caveats": ["By our own rule, a cell is partly crystallised if its cations' strongest Bragg peak is over half a perfect crystal's. Glassy ones have 0.15 to 0.4 of it, and some lie between.", "The hybrid's gaps of these glasses can miss those of real films by about 2 eV either way. Silica's is 9.9 eV against a measured 8.9 (Afanas'ev and Stesmans, 2000), and MgO's barriers on GaN are 2.3 eV for holes and 0.1 for electrons, against a measured 1.2 and 2.8 (Supardan and colleagues, 2019)."], "quench_ps": 13.8, "partly_crystallised": false, "strongest_bragg_peak_of_the_cations": 0.354, "barriers_ev": {"electrons": 0.095, "holes": 2.826}, "r2scan_gap_at_one_k_point_ev": 2.194, "largest_force_left_ev_angstrom": 0.091, "structure_from_learned_potential": {"lattice_angstrom": [[9.228, 5.328, 0.0], [-9.228, 5.328, 0.0], [0.0, 0.0, 46.074]], "sites_fractional": [["Si", 0.9958, 0.4986, 0.5953], ["Si", 0.1603, 0.8303, 0.5955], ["Si", 0.9982, 0.9969, 0.5956], ["Si", 0.1649, 0.3366, 0.5967], ["Si", 0.3341, 0.672, 0.5966], ["Si", 0.3327, 0.1692, 0.5944], ["Si", 0.4988, 0.5017, 0.5944], ["Si", 0.6636, 0.832, 0.594], ["Si", 0.4985, 0.9992, 0.5953], ["Si", 0.6628, 0.3363, 0.5946], ["Si", 0.8306, 0.6663, 0.5935], ["Si", 0.8326, 0.1681, 0.5938], ["C", 0.1653, 0.6663, 0.5822], ["C", 0.3303, 0.9987, 0.5823], ["C", 0.1638, 0.1673, 0.5823], ["C", 0.3321, 0.5031, 0.5823], ["C", 0.4991, 0.8347, 0.5808], ["C", 0.4978, 0.3351, 0.5803], ["C", 0.665, 0.6669, 0.5804], ["C", 0.8323, 0.9997, 0.5817], ["C", 0.664, 0.1682, 0.5817], ["C", 0.8306, 0.4999, 0.5806], ["C", 0.9974, 0.8324, 0.5805], ["C", 0.999, 0.334, 0.5811], ["Si", 0.1666, 0.6665, 0.5408], ["Si", 0.3326, 0.9994, 0.5407], ["Si", 0.1659, 0.1669, 0.5409], ["Si", 0.3328, 0.5006, 0.5409], ["Si", 0.4995, 0.8333, 0.5402], ["Si", 0.4997, 0.3339, 0.5399], ["Si", 0.6663, 0.6666, 0.5398], ["Si", 0.8334, 0.9998, 0.5404], ["Si", 0.6661, 0.167, 0.5404], ["Si", 0.8329, 0.4999, 0.5401], ["Si", 0.9997, 0.8332, 0.54], ["Si", 0.0003, 0.3336, 0.5404], ["C", 0.1667, 0.5, 0.5266], ["C", 0.3333, 0.8333, 0.5266], ["C", 0.1667, 1.0, 0.5266], ["C", 0.3333, 0.3333, 0.5266], ["C", 0.5, 0.6667, 0.5266], ["C", 0.5, 0.1667, 0.5266], ["C", 0.6667, 0.5, 0.5266], ["C", 0.8333, 0.8333, 0.5266], ["C", 0.6667, 1.0, 0.5266], ["C", 0.8333, 0.3333, 0.5266], ["C", 0.0, 0.6667, 0.5266], ["C", 0.0, 0.1667, 0.5266], ["Si", 0.1667, 0.5, 0.4855], ["Si", 0.3333, 0.8333, 0.4855], ["Si", 0.1667, 1.0, 0.4855], ["Si", 0.3333, 0.3333, 0.4855], ["Si", 0.5, 0.6667, 0.4855], ["Si", 0.5, 0.1667, 0.4855], ["Si", 0.6667, 0.5, 0.4855], ["Si", 0.8333, 0.8333, 0.4855], ["Si", 0.6667, 1.0, 0.4855], ["Si", 0.8333, 0.3333, 0.4855], ["Si", 0.0, 0.6667, 0.4855], ["Si", 0.0, 0.1667, 0.4855], ["C", 0.1667, 0.6667, 0.4718], ["C", 0.3333, 0.0, 0.4718], ["C", 0.1667, 0.1667, 0.4718], ["C", 0.3333, 0.5, 0.4718], ["C", 0.5, 0.8333, 0.4718], ["C", 0.5, 0.3333, 0.4718], ["C", 0.6667, 0.6667, 0.4718], ["C", 0.8333, 0.0, 0.4718], ["C", 0.6667, 0.1667, 0.4718], ["C", 0.8333, 0.5, 0.4718], ["C", 0.0, 0.8333, 0.4718], ["C", 0.0, 0.3333, 0.4718], ["Si", 0.1667, 0.6667, 0.4308], ["Si", 0.3333, 0.0, 0.4308], ["Si", 0.1667, 0.1667, 0.4308], ["Si", 0.3333, 0.5, 0.4308], ["Si", 0.5, 0.8333, 0.4308], ["Si", 0.5, 0.3333, 0.4308], ["Si", 0.6667, 0.6667, 0.4308], ["Si", 0.8333, 0.0, 0.4308], ["Si", 0.6667, 0.1667, 0.4308], ["Si", 0.8333, 0.5, 0.4308], ["Si", 0.0, 0.8333, 0.4308], ["Si", 0.0, 0.3333, 0.4308], ["C", 1.0, 0.5, 0.4173], ["C", 0.1667, 0.8333, 0.4173], ["C", 0.0, 0.0, 0.4173], ["C", 0.1667, 0.3333, 0.4173], ["C", 0.3333, 0.6667, 0.4173], ["C", 0.3333, 0.1667, 0.4173], ["C", 0.5, 0.5, 0.4173], ["C", 0.6667, 0.8333, 0.4173], ["C", 0.5, 1.0, 0.4173], ["C", 0.6667, 0.3333, 0.4173], ["C", 0.8333, 0.6667, 0.4173], ["C", 0.8333, 0.1667, 0.4173], ["Si", 1.0, 0.5, 0.3762], ["Si", 0.1667, 0.8333, 0.3762], ["Si", 0.0, 0.0, 0.3762], ["Si", 0.1667, 0.3333, 0.3762], ["Si", 0.3333, 0.6667, 0.3762], ["Si", 0.3333, 0.1667, 0.3762], ["Si", 0.5, 0.5, 0.3762], ["Si", 0.6667, 0.8333, 0.3762], ["Si", 0.5, 1.0, 0.3762], ["Si", 0.6667, 0.3333, 0.3762], ["Si", 0.8333, 0.6667, 0.3762], ["Si", 0.8333, 0.1667, 0.3762], ["C", 0.1667, 0.6667, 0.3625], ["C", 0.3333, 0.0, 0.3625], ["C", 0.1667, 0.1667, 0.3625], ["C", 0.3333, 0.5, 0.3625], ["C", 0.5, 0.8333, 0.3625], ["C", 0.5, 0.3333, 0.3625], ["C", 0.6667, 0.6667, 0.3625], ["C", 0.8333, 0.0, 0.3625], ["C", 0.6667, 0.1667, 0.3625], ["C", 0.8333, 0.5, 0.3625], ["C", 0.0, 0.8333, 0.3625], ["C", 0.0, 0.3333, 0.3625], ["H", 0.1667, 0.6667, 0.3393], ["H", 0.3333, 0.0, 0.3393], ["H", 0.1667, 0.1667, 0.3393], ["H", 0.3333, 0.5, 0.3393], ["H", 0.5, 0.8333, 0.3393], ["H", 0.5, 0.3333, 0.3393], ["H", 0.6667, 0.6667, 0.3393], ["H", 0.8333, 0.0, 0.3393], ["H", 0.6667, 0.1667, 0.3393], ["H", 0.8333, 0.5, 0.3393], ["H", 0.0, 0.8333, 0.3393], ["H", 0.0, 0.3333, 0.3393], ["Si", 0.0009, 0.5034, 0.0015], ["Si", 0.1675, 0.8353, 0.9997], ["Si", 0.0018, 0.0025, 0.9994], ["Si", 0.1645, 0.3371, 0.9996], ["Si", 0.3315, 0.6669, 0.0015], ["Si", 0.3345, 0.1681, 0.9989], ["Si", 0.5021, 0.5032, 0.0003], ["Si", 0.6695, 0.8357, 0.0009], ["Si", 0.4978, 0.0, 0.0004], ["Si", 0.6663, 0.3387, 0.9981], ["Si", 0.8329, 0.6707, 0.0004], ["Si", 0.8348, 0.1674, 0.9986], ["C", 0.1676, 0.6695, 0.0146], ["C", 0.3336, 0.0021, 0.0139], ["C", 0.1687, 0.171, 0.0128], ["C", 0.3333, 0.5009, 0.0133], ["C", 0.4999, 0.8347, 0.0139], ["C", 0.5003, 0.335, 0.0131], ["C", 0.667, 0.6687, 0.0145], ["C", 0.835, 0.0024, 0.0138], ["C", 0.6666, 0.1697, 0.0113], ["C", 0.8323, 0.5021, 0.0132], ["C", 0.0006, 0.8351, 0.0131], ["C", 0.9985, 0.3348, 0.014], ["Si", 0.167, 0.6674, 0.0551], ["Si", 0.3333, 0.0004, 0.0546], ["Si", 0.1671, 0.1676, 0.0541], ["Si", 0.3331, 0.4997, 0.0546], ["Si", 0.4999, 0.8337, 0.0548], ["Si", 0.5001, 0.3333, 0.0542], ["Si", 0.667, 0.6671, 0.055], ["Si", 0.834, 0.0007, 0.0545], ["Si", 0.6668, 0.1676, 0.0538], ["Si", 0.8326, 0.5, 0.0545], ["Si", 0.0, 0.8338, 0.0543], ["Si", 0.9996, 0.333, 0.0547], ["C", 0.1667, 0.5, 0.0682], ["C", 0.3333, 0.8333, 0.0682], ["C", 0.1667, 1.0, 0.0682], ["C", 0.3333, 0.3333, 0.0682], ["C", 0.5, 0.6667, 0.0682], ["C", 0.5, 0.1667, 0.0682], ["C", 0.6667, 0.5, 0.0682], ["C", 0.8333, 0.8333, 0.0682], ["C", 0.6667, 1.0, 0.0682], ["C", 0.8333, 0.3333, 0.0682], ["C", 0.0, 0.6667, 0.0682], ["C", 0.0, 0.1667, 0.0682], ["Si", 0.1667, 0.5, 0.1093], ["Si", 0.3333, 0.8333, 0.1093], ["Si", 0.1667, 1.0, 0.1093], ["Si", 0.3333, 0.3333, 0.1093], ["Si", 0.5, 0.6667, 0.1093], ["Si", 0.5, 0.1667, 0.1093], ["Si", 0.6667, 0.5, 0.1093], ["Si", 0.8333, 0.8333, 0.1093], ["Si", 0.6667, 1.0, 0.1093], ["Si", 0.8333, 0.3333, 0.1093], ["Si", 0.0, 0.6667, 0.1093], ["Si", 0.0, 0.1667, 0.1093], ["C", 0.1667, 0.6667, 0.123], ["C", 0.3333, 0.0, 0.123], ["C", 0.1667, 0.1667, 0.123], ["C", 0.3333, 0.5, 0.123], ["C", 0.5, 0.8333, 0.123], ["C", 0.5, 0.3333, 0.123], ["C", 0.6667, 0.6667, 0.123], ["C", 0.8333, 0.0, 0.123], ["C", 0.6667, 0.1667, 0.123], ["C", 0.8333, 0.5, 0.123], ["C", 0.0, 0.8333, 0.123], ["C", 0.0, 0.3333, 0.123], ["Si", 0.1667, 0.6667, 0.164], ["Si", 0.3333, 0.0, 0.164], ["Si", 0.1667, 0.1667, 0.164], ["Si", 0.3333, 0.5, 0.164], ["Si", 0.5, 0.8333, 0.164], ["Si", 0.5, 0.3333, 0.164], ["Si", 0.6667, 0.6667, 0.164], ["Si", 0.8333, 0.0, 0.164], ["Si", 0.6667, 0.1667, 0.164], ["Si", 0.8333, 0.5, 0.164], ["Si", 0.0, 0.8333, 0.164], ["Si", 0.0, 0.3333, 0.164], ["C", 1.0, 0.5, 0.1775], ["C", 0.1667, 0.8333, 0.1775], ["C", 0.0, 0.0, 0.1775], ["C", 0.1667, 0.3333, 0.1775], ["C", 0.3333, 0.6667, 0.1775], ["C", 0.3333, 0.1667, 0.1775], ["C", 0.5, 0.5, 0.1775], ["C", 0.6667, 0.8333, 0.1775], ["C", 0.5, 1.0, 0.1775], ["C", 0.6667, 0.3333, 0.1775], ["C", 0.8333, 0.6667, 0.1775], ["C", 0.8333, 0.1667, 0.1775], ["Si", 1.0, 0.5, 0.2186], ["Si", 0.1667, 0.8333, 0.2186], ["Si", 0.0, 0.0, 0.2186], ["Si", 0.1667, 0.3333, 0.2186], ["Si", 0.3333, 0.6667, 0.2186], ["Si", 0.3333, 0.1667, 0.2186], ["Si", 0.5, 0.5, 0.2186], ["Si", 0.6667, 0.8333, 0.2186], ["Si", 0.5, 1.0, 0.2186], ["Si", 0.6667, 0.3333, 0.2186], ["Si", 0.8333, 0.6667, 0.2186], ["Si", 0.8333, 0.1667, 0.2186], ["C", 0.1667, 0.6667, 0.2323], ["C", 0.3333, 0.0, 0.2323], ["C", 0.1667, 0.1667, 0.2323], ["C", 0.3333, 0.5, 0.2323], ["C", 0.5, 0.8333, 0.2323], ["C", 0.5, 0.3333, 0.2323], ["C", 0.6667, 0.6667, 0.2323], ["C", 0.8333, 0.0, 0.2323], ["C", 0.6667, 0.1667, 0.2323], ["C", 0.8333, 0.5, 0.2323], ["C", 0.0, 0.8333, 0.2323], ["C", 0.0, 0.3333, 0.2323], ["H", 0.1667, 0.6667, 0.2555], ["H", 0.3333, 0.0, 0.2555], ["H", 0.1667, 0.1667, 0.2555], ["H", 0.3333, 0.5, 0.2555], ["H", 0.5, 0.8333, 0.2555], ["H", 0.5, 0.3333, 0.2555], ["H", 0.6667, 0.6667, 0.2555], ["H", 0.8333, 0.0, 0.2555], ["H", 0.6667, 0.1667, 0.2555], ["H", 0.8333, 0.5, 0.2555], ["H", 0.0, 0.8333, 0.2555], ["H", 0.0, 0.3333, 0.2555], ["O", 0.1496, 0.3451, 0.9637], ["O", 0.4368, 0.978, 0.7375], ["O", 0.8298, 0.1649, 0.6293], ["O", 0.078, 0.4749, 0.8081], ["O", 0.6506, 0.0015, 0.679], ["O", 0.2023, 0.1132, 0.8163], ["O", 0.6668, 0.3641, 0.9619], ["O", 0.1729, 0.9549, 0.7394], ["O", 0.458, 0.1665, 0.6828], ["O", 0.3551, 0.9751, 0.9082], ["O", 0.7077, 0.1464, 0.8159], ["Ta", 0.4662, 0.849, 0.661], ["O", 0.6828, 0.3903, 0.7273], ["O", 0.2435, 0.4557, 0.9113], ["O", 0.352, 0.1897, 0.6293], ["Ta", 0.8171, 0.1778, 0.6691], ["Ta", 0.1518, 0.5349, 0.9372], ["O", 0.6005, 0.9126, 0.7776], ["Ta", 0.8594, 0.5423, 0.8715], ["O", 0.2468, 0.7813, 0.852], ["O", 0.0083, 0.0116, 0.9644], ["Ga", 0.0011, 0.1604, 0.9473], ["O", 0.0318, 0.1645, 0.9079], ["O", 0.3874, 0.6735, 0.7503], ["Ta", 0.5234, 0.3512, 0.7476], ["Ga", 0.0438, 0.7856, 0.7565], ["O", 0.9819, 0.4011, 0.9155], ["Ga", 0.0193, 0.0169, 0.8025], ["O", 0.3572, 0.6852, 0.8059], ["Ga", 0.8012, 0.7404, 0.8137], ["Ta", 0.4719, 0.3157, 0.6595], ["O", 0.9393, 0.643, 0.6782], ["Ga", 0.8321, 0.4887, 0.6513], ["O", 0.5161, 0.7089, 0.6784], ["O", 0.6568, 0.3504, 0.6303], ["Ta", 0.6743, 0.5225, 0.9405], ["O", 0.7095, 0.3577, 0.8642], ["Ta", 0.2094, 0.5871, 0.8379], ["Ta", 0.6673, 0.1627, 0.8538], ["O", 0.1468, 0.3928, 0.75], ["Ta", 0.3798, 0.1248, 0.8105], ["O", 0.9784, 0.491, 0.63], ["O", 0.5197, 0.51, 0.965], ["Ga", 0.7622, 0.0266, 0.7984], ["O", 0.5112, 0.5077, 0.6301], ["O", 0.966, 0.1478, 0.788], ["Ta", 0.3124, 0.0161, 0.7094], ["Ga", 0.1783, 0.3669, 0.6703], ["O", 0.851, 0.2077, 0.8692], ["O", 0.8453, 0.1655, 0.9635], ["Ta", 0.6481, 0.6751, 0.6588], ["O", 0.8691, 0.6821, 0.7412], ["O", 0.3023, 0.406, 0.7973], ["O", 0.1657, 0.3953, 0.8544], ["O", 0.8257, 0.6642, 0.6298], ["O", 0.3307, 0.6646, 0.9649], ["O", 0.4834, 0.9801, 0.9638], ["Ta", 0.404, 0.8509, 0.7672], ["O", 0.1627, 0.3464, 0.6313], ["O", 0.5654, 0.5379, 0.9084], ["O", 0.6419, 0.5011, 0.6749], ["O", 0.8359, 0.6628, 0.8461], ["O", 0.5523, 0.9782, 0.869], ["O", 0.6523, 0.8151, 0.6294], ["O", 0.3502, 0.9505, 0.7966], ["Ta", 0.4414, 0.583, 0.7834], ["O", 0.8148, 0.666, 0.9646], ["O", 0.5104, 0.2768, 0.7865], ["O", 0.9951, 0.9742, 0.6309], ["O", 0.176, 0.8398, 0.9646], ["Ga", 0.1046, 0.3438, 0.7879], ["O", 0.3772, 0.6517, 0.8663], ["O", 0.3416, 0.8669, 0.6865], ["O", 0.1359, 0.8231, 0.6307], ["Ga", 0.8534, 0.5532, 0.7142], ["Ga", 0.4307, 0.584, 0.8986], ["O", 0.3677, 0.2052, 0.7299], ["O", 0.5002, 0.5111, 0.7498], ["O", 0.2059, 0.691, 0.9128], ["O", 0.1855, 0.7221, 0.7563], ["O", 0.5007, 0.9891, 0.6307], ["Ta", 0.0398, 0.3149, 0.8866], ["O", 0.9809, 0.4958, 0.726], ["O", 0.3342, 0.3416, 0.6776], ["O", 0.833, 0.9282, 0.8208], ["Ta", 0.1704, 0.5516, 0.7301], ["O", 0.8282, 0.5655, 0.9103], ["O", 0.4727, 0.1542, 0.8449], ["Ta", 0.3647, 0.8327, 0.8856], ["O", 0.486, 0.7775, 0.912], ["O", 0.3493, 0.7003, 0.6319], ["Ga", 0.3199, 0.996, 0.946], ["O", 0.1503, 0.9646, 0.6832], ["O", 0.8239, 0.8121, 0.6752], ["Ga", 0.5076, 0.828, 0.9497], ["O", 0.3432, 0.159, 0.9636], ["O", 0.0259, 0.5358, 0.8627], ["O", 0.6138, 0.6368, 0.8027], ["O", 0.6618, 0.8325, 0.9656], ["O", 0.9962, 0.2214, 0.6834], ["O", 0.979, 0.832, 0.7922], ["Ta", 0.0062, 0.839, 0.6582], ["O", 0.7975, 0.335, 0.6773], ["O", 0.0204, 0.5223, 0.9665], ["O", 0.2159, 0.5263, 0.6927]]}, "structure_after_r2scan": {"lattice_angstrom": [[9.228, 5.328, 0.0], [-9.228, 5.328, 0.0], [0.0, 0.0, 46.074]], "sites_fractional": [["Si", 0.9972, 0.4974, 0.5947], ["Si", 0.161, 0.8288, 0.5949], ["Si", 0.9994, 0.9959, 0.5956], ["Si", 0.1658, 0.335, 0.5964], ["Si", 0.3345, 0.67, 0.5959], ["Si", 0.3339, 0.1681, 0.5941], ["Si", 0.4995, 0.5001, 0.5944], ["Si", 0.6637, 0.8305, 0.594], ["Si", 0.4995, 0.9979, 0.5949], ["Si", 0.6636, 0.3345, 0.5941], ["Si", 0.8313, 0.6652, 0.5932], ["Si", 0.8334, 0.1673, 0.5937], ["C", 0.166, 0.6651, 0.5818], ["C", 0.3311, 0.9979, 0.5822], ["C", 0.1648, 0.1661, 0.5824], ["C", 0.3329, 0.5016, 0.5823], ["C", 0.4998, 0.8335, 0.5806], ["C", 0.4987, 0.3339, 0.5803], ["C", 0.6656, 0.666, 0.5805], ["C", 0.8329, 0.9986, 0.582], ["C", 0.665, 0.167, 0.5816], ["C", 0.8313, 0.4991, 0.5806], ["C", 0.9979, 0.8315, 0.5804], ["C", 0.9999, 0.3327, 0.581], ["Si", 0.1668, 0.6663, 0.5406], ["Si", 0.3327, 0.9992, 0.5406], ["Si", 0.1659, 0.1665, 0.5408], ["Si", 0.3331, 0.5004, 0.5408], ["Si", 0.4997, 0.8331, 0.5401], ["Si", 0.4999, 0.3337, 0.5398], ["Si", 0.6663, 0.6664, 0.5398], ["Si", 0.8335, 0.9996, 0.5404], ["Si", 0.6662, 0.1668, 0.5403], ["Si", 0.8329, 0.4997, 0.54], ["Si", 0.9997, 0.833, 0.5399], ["Si", 0.0004, 0.3333, 0.5403], ["C", 0.1667, 0.5, 0.5266], ["C", 0.3333, 0.8333, 0.5266], ["C", 0.1667, 1.0, 0.5266], ["C", 0.3333, 0.3333, 0.5266], ["C", 0.5, 0.6667, 0.5266], ["C", 0.5, 0.1667, 0.5266], ["C", 0.6667, 0.5, 0.5266], ["C", 0.8333, 0.8333, 0.5266], ["C", 0.6667, 1.0, 0.5266], ["C", 0.8333, 0.3333, 0.5266], ["C", 0.0, 0.6667, 0.5266], ["C", 0.0, 0.1667, 0.5266], ["Si", 0.1667, 0.5, 0.4855], ["Si", 0.3333, 0.8333, 0.4855], ["Si", 0.1667, 1.0, 0.4855], ["Si", 0.3333, 0.3333, 0.4855], ["Si", 0.5, 0.6667, 0.4855], ["Si", 0.5, 0.1667, 0.4855], ["Si", 0.6667, 0.5, 0.4855], ["Si", 0.8333, 0.8333, 0.4855], ["Si", 0.6667, 1.0, 0.4855], ["Si", 0.8333, 0.3333, 0.4855], ["Si", 0.0, 0.6667, 0.4855], ["Si", 0.0, 0.1667, 0.4855], ["C", 0.1667, 0.6667, 0.4718], ["C", 0.3333, 0.0, 0.4718], ["C", 0.1667, 0.1667, 0.4718], ["C", 0.3333, 0.5, 0.4718], ["C", 0.5, 0.8333, 0.4718], ["C", 0.5, 0.3333, 0.4718], ["C", 0.6667, 0.6667, 0.4718], ["C", 0.8333, 0.0, 0.4718], ["C", 0.6667, 0.1667, 0.4718], ["C", 0.8333, 0.5, 0.4718], ["C", 0.0, 0.8333, 0.4718], ["C", 0.0, 0.3333, 0.4718], ["Si", 0.1667, 0.6667, 0.4308], ["Si", 0.3333, 0.0, 0.4308], ["Si", 0.1667, 0.1667, 0.4308], ["Si", 0.3333, 0.5, 0.4308], ["Si", 0.5, 0.8333, 0.4308], ["Si", 0.5, 0.3333, 0.4308], ["Si", 0.6667, 0.6667, 0.4308], ["Si", 0.8333, 0.0, 0.4308], ["Si", 0.6667, 0.1667, 0.4308], ["Si", 0.8333, 0.5, 0.4308], ["Si", 0.0, 0.8333, 0.4308], ["Si", 0.0, 0.3333, 0.4308], ["C", 1.0, 0.5, 0.4173], ["C", 0.1667, 0.8333, 0.4173], ["C", 0.0, 0.0, 0.4173], ["C", 0.1667, 0.3333, 0.4173], ["C", 0.3333, 0.6667, 0.4173], ["C", 0.3333, 0.1667, 0.4173], ["C", 0.5, 0.5, 0.4173], ["C", 0.6667, 0.8333, 0.4173], ["C", 0.5, 1.0, 0.4173], ["C", 0.6667, 0.3333, 0.4173], ["C", 0.8333, 0.6667, 0.4173], ["C", 0.8333, 0.1667, 0.4173], ["Si", 1.0, 0.5, 0.3762], ["Si", 0.1667, 0.8333, 0.3762], ["Si", 0.0, 0.0, 0.3762], ["Si", 0.1667, 0.3333, 0.3762], ["Si", 0.3333, 0.6667, 0.3762], ["Si", 0.3333, 0.1667, 0.3762], ["Si", 0.5, 0.5, 0.3762], ["Si", 0.6667, 0.8333, 0.3762], ["Si", 0.5, 1.0, 0.3762], ["Si", 0.6667, 0.3333, 0.3762], ["Si", 0.8333, 0.6667, 0.3762], ["Si", 0.8333, 0.1667, 0.3762], ["C", 0.1667, 0.6667, 0.3625], ["C", 0.3333, 0.0, 0.3625], ["C", 0.1667, 0.1667, 0.3625], ["C", 0.3333, 0.5, 0.3625], ["C", 0.5, 0.8333, 0.3625], ["C", 0.5, 0.3333, 0.3625], ["C", 0.6667, 0.6667, 0.3625], ["C", 0.8333, 0.0, 0.3625], ["C", 0.6667, 0.1667, 0.3625], ["C", 0.8333, 0.5, 0.3625], ["C", 0.0, 0.8333, 0.3625], ["C", 0.0, 0.3333, 0.3625], ["H", 0.1667, 0.6667, 0.3393], ["H", 0.3333, 0.0, 0.3393], ["H", 0.1667, 0.1667, 0.3393], ["H", 0.3333, 0.5, 0.3393], ["H", 0.5, 0.8333, 0.3393], ["H", 0.5, 0.3333, 0.3393], ["H", 0.6667, 0.6667, 0.3393], ["H", 0.8333, 0.0, 0.3393], ["H", 0.6667, 0.1667, 0.3393], ["H", 0.8333, 0.5, 0.3393], ["H", 0.0, 0.8333, 0.3393], ["H", 0.0, 0.3333, 0.3393], ["Si", 0.0009, 0.5012, 0.0016], ["Si", 0.1675, 0.833, 0.9997], ["Si", 0.0016, 1.0, 0.9996], ["Si", 0.1649, 0.3347, 1.0], ["Si", 0.3313, 0.6641, 0.0019], ["Si", 0.3349, 0.1653, 0.9987], ["Si", 0.5032, 0.5012, 0.0003], ["Si", 0.6703, 0.8341, 0.0011], ["Si", 0.4982, 0.9978, 0.0005], ["Si", 0.6667, 0.3358, 0.9986], ["Si", 0.8335, 0.669, 0.0007], ["Si", 0.8354, 0.1655, 0.9988], ["C", 0.1673, 0.6675, 0.0145], ["C", 0.3339, 0.9999, 0.0138], ["C", 0.1691, 0.1688, 0.0127], ["C", 0.3342, 0.4988, 0.0133], ["C", 0.5001, 0.8325, 0.0139], ["C", 0.5002, 0.3327, 0.013], ["C", 0.6676, 0.6672, 0.0145], ["C", 0.8352, 0.0006, 0.014], ["C", 0.6671, 0.1674, 0.0114], ["C", 0.8329, 0.5005, 0.0132], ["C", 0.0011, 0.8334, 0.0132], ["C", 0.9988, 0.3331, 0.0141], ["Si", 0.1669, 0.6672, 0.0551], ["Si", 0.3333, 0.0, 0.0546], ["Si", 0.1673, 0.1672, 0.0541], ["Si", 0.3333, 0.4992, 0.0547], ["Si", 0.4998, 0.8332, 0.0549], ["Si", 0.4999, 0.3329, 0.0542], ["Si", 0.667, 0.6668, 0.055], ["Si", 0.834, 0.0002, 0.0546], ["Si", 0.6668, 0.1671, 0.0539], ["Si", 0.8328, 0.4998, 0.0545], ["Si", 0.0, 0.8333, 0.0544], ["Si", 0.9995, 0.3327, 0.0547], ["C", 0.1667, 0.5, 0.0682], ["C", 0.3333, 0.8333, 0.0682], ["C", 0.1667, 1.0, 0.0682], ["C", 0.3333, 0.3333, 0.0682], ["C", 0.5, 0.6667, 0.0682], ["C", 0.5, 0.1667, 0.0682], ["C", 0.6667, 0.5, 0.0682], ["C", 0.8333, 0.8333, 0.0682], ["C", 0.6667, 1.0, 0.0682], ["C", 0.8333, 0.3333, 0.0682], ["C", 0.0, 0.6667, 0.0682], ["C", 0.0, 0.1667, 0.0682], ["Si", 0.1667, 0.5, 0.1093], ["Si", 0.3333, 0.8333, 0.1093], ["Si", 0.1667, 1.0, 0.1093], ["Si", 0.3333, 0.3333, 0.1093], ["Si", 0.5, 0.6667, 0.1093], ["Si", 0.5, 0.1667, 0.1093], ["Si", 0.6667, 0.5, 0.1093], ["Si", 0.8333, 0.8333, 0.1093], ["Si", 0.6667, 1.0, 0.1093], ["Si", 0.8333, 0.3333, 0.1093], ["Si", 0.0, 0.6667, 0.1093], ["Si", 0.0, 0.1667, 0.1093], ["C", 0.1667, 0.6667, 0.123], ["C", 0.3333, 0.0, 0.123], ["C", 0.1667, 0.1667, 0.123], ["C", 0.3333, 0.5, 0.123], ["C", 0.5, 0.8333, 0.123], ["C", 0.5, 0.3333, 0.123], ["C", 0.6667, 0.6667, 0.123], ["C", 0.8333, 0.0, 0.123], ["C", 0.6667, 0.1667, 0.123], ["C", 0.8333, 0.5, 0.123], ["C", 0.0, 0.8333, 0.123], ["C", 0.0, 0.3333, 0.123], ["Si", 0.1667, 0.6667, 0.164], ["Si", 0.3333, 0.0, 0.164], ["Si", 0.1667, 0.1667, 0.164], ["Si", 0.3333, 0.5, 0.164], ["Si", 0.5, 0.8333, 0.164], ["Si", 0.5, 0.3333, 0.164], ["Si", 0.6667, 0.6667, 0.164], ["Si", 0.8333, 0.0, 0.164], ["Si", 0.6667, 0.1667, 0.164], ["Si", 0.8333, 0.5, 0.164], ["Si", 0.0, 0.8333, 0.164], ["Si", 0.0, 0.3333, 0.164], ["C", 1.0, 0.5, 0.1775], ["C", 0.1667, 0.8333, 0.1775], ["C", 0.0, 0.0, 0.1775], ["C", 0.1667, 0.3333, 0.1775], ["C", 0.3333, 0.6667, 0.1775], ["C", 0.3333, 0.1667, 0.1775], ["C", 0.5, 0.5, 0.1775], ["C", 0.6667, 0.8333, 0.1775], ["C", 0.5, 1.0, 0.1775], ["C", 0.6667, 0.3333, 0.1775], ["C", 0.8333, 0.6667, 0.1775], ["C", 0.8333, 0.1667, 0.1775], ["Si", 1.0, 0.5, 0.2186], ["Si", 0.1667, 0.8333, 0.2186], ["Si", 0.0, 0.0, 0.2186], ["Si", 0.1667, 0.3333, 0.2186], ["Si", 0.3333, 0.6667, 0.2186], ["Si", 0.3333, 0.1667, 0.2186], ["Si", 0.5, 0.5, 0.2186], ["Si", 0.6667, 0.8333, 0.2186], ["Si", 0.5, 1.0, 0.2186], ["Si", 0.6667, 0.3333, 0.2186], ["Si", 0.8333, 0.6667, 0.2186], ["Si", 0.8333, 0.1667, 0.2186], ["C", 0.1667, 0.6667, 0.2323], ["C", 0.3333, 0.0, 0.2323], ["C", 0.1667, 0.1667, 0.2323], ["C", 0.3333, 0.5, 0.2323], ["C", 0.5, 0.8333, 0.2323], ["C", 0.5, 0.3333, 0.2323], ["C", 0.6667, 0.6667, 0.2323], ["C", 0.8333, 0.0, 0.2323], ["C", 0.6667, 0.1667, 0.2323], ["C", 0.8333, 0.5, 0.2323], ["C", 0.0, 0.8333, 0.2323], ["C", 0.0, 0.3333, 0.2323], ["H", 0.1667, 0.6667, 0.2555], ["H", 0.3333, 0.0, 0.2555], ["H", 0.1667, 0.1667, 0.2555], ["H", 0.3333, 0.5, 0.2555], ["H", 0.5, 0.8333, 0.2555], ["H", 0.5, 0.3333, 0.2555], ["H", 0.6667, 0.6667, 0.2555], ["H", 0.8333, 0.0, 0.2555], ["H", 0.6667, 0.1667, 0.2555], ["H", 0.8333, 0.5, 0.2555], ["H", 0.0, 0.8333, 0.2555], ["H", 0.0, 0.3333, 0.2555], ["O", 0.1504, 0.3423, 0.9639], ["O", 0.4499, 0.9617, 0.7363], ["O", 0.8314, 0.1665, 0.6293], ["O", 0.0925, 0.4535, 0.8085], ["O", 0.6555, 0.9996, 0.6783], ["O", 0.2147, 0.0882, 0.8156], ["O", 0.6688, 0.3585, 0.9623], ["O", 0.1807, 0.9294, 0.7384], ["O", 0.464, 0.1586, 0.6823], ["O", 0.355, 0.9613, 0.9085], ["O", 0.716, 0.116, 0.8168], ["Ta", 0.4742, 0.844, 0.6596], ["O", 0.6925, 0.3688, 0.7271], ["O", 0.2492, 0.4482, 0.912], ["O", 0.3547, 0.1864, 0.6292], ["Ta", 0.8206, 0.1773, 0.669], ["Ta", 0.1511, 0.5225, 0.9382], ["O", 0.6124, 0.8866, 0.7772], ["Ta", 0.8717, 0.5191, 0.8735], ["O", 0.2497, 0.7603, 0.8524], ["O", 0.0072, 0.0065, 0.9646], ["Ga", 0.0005, 0.1551, 0.9476], ["O", 0.0417, 0.1582, 0.9088], ["O", 0.397, 0.6514, 0.7508], ["Ta", 0.5346, 0.3326, 0.7477], ["Ga", 0.0532, 0.761, 0.7561], ["O", 0.9859, 0.3868, 0.9158], ["Ga", 0.0307, 0.9914, 0.8029], ["O", 0.372, 0.6609, 0.8073], ["Ga", 0.8144, 0.7128, 0.8142], ["Ta", 0.476, 0.3085, 0.6593], ["O", 0.9441, 0.6383, 0.6777], ["Ga", 0.8363, 0.4874, 0.6502], ["O", 0.5195, 0.7032, 0.6785], ["O", 0.6591, 0.3477, 0.6302], ["Ta", 0.6796, 0.5175, 0.9412], ["O", 0.723, 0.3344, 0.8666], ["Ta", 0.223, 0.5692, 0.8384], ["Ta", 0.6793, 0.1397, 0.8547], ["O", 0.1493, 0.3666, 0.7498], ["Ta", 0.3951, 0.1058, 0.8102], ["O", 0.9819, 0.4894, 0.6294], ["O", 0.5232, 0.5075, 0.9648], ["Ga", 0.7732, 0.0005, 0.7988], ["O", 0.5136, 0.5043, 0.6302], ["O", 0.9778, 0.1237, 0.7889], ["Ta", 0.3179, 0.0022, 0.7081], ["Ga", 0.1807, 0.3544, 0.6699], ["O", 0.8669, 0.1892, 0.8684], ["O", 0.8464, 0.1631, 0.9636], ["Ta", 0.6512, 0.6696, 0.6588], ["O", 0.8782, 0.6582, 0.7408], ["O", 0.3159, 0.3847, 0.7959], ["O", 0.1853, 0.3795, 0.8547], ["O", 0.8264, 0.6616, 0.6298], ["O", 0.3302, 0.6588, 0.9652], ["O", 0.4835, 0.9756, 0.9638], ["Ta", 0.4187, 0.836, 0.7657], ["O", 0.1651, 0.3432, 0.631], ["O", 0.5735, 0.5298, 0.9084], ["O", 0.643, 0.4959, 0.6753], ["O", 0.8523, 0.6344, 0.8461], ["O", 0.5611, 0.9609, 0.8713], ["O", 0.65, 0.8115, 0.6298], ["O", 0.3707, 0.9336, 0.7959], ["Ta", 0.4566, 0.5652, 0.7836], ["O", 0.8184, 0.6641, 0.9647], ["O", 0.5266, 0.257, 0.7861], ["O", 0.9974, 0.9709, 0.631], ["O", 0.176, 0.8358, 0.9645], ["Ga", 0.1166, 0.3209, 0.788], ["O", 0.3873, 0.6405, 0.8671], ["O", 0.3459, 0.8575, 0.6854], ["O", 0.1353, 0.8176, 0.6303], ["Ga", 0.8605, 0.5316, 0.7126], ["Ga", 0.4372, 0.5738, 0.8998], ["O", 0.3748, 0.1858, 0.7309], ["O", 0.5153, 0.4945, 0.7497], ["O", 0.2059, 0.677, 0.9127], ["O", 0.2001, 0.7037, 0.757], ["O", 0.5033, 0.9868, 0.6304], ["Ta", 0.0538, 0.3073, 0.8865], ["O", 0.9934, 0.4834, 0.7258], ["O", 0.3355, 0.3292, 0.6777], ["O", 0.8437, 0.9003, 0.8208], ["Ta", 0.1799, 0.5308, 0.7308], ["O", 0.8333, 0.5527, 0.911], ["O", 0.488, 0.136, 0.8445], ["Ta", 0.3661, 0.8177, 0.8866], ["O", 0.4856, 0.7649, 0.9134], ["O", 0.3509, 0.6963, 0.6314], ["Ga", 0.3216, 0.9908, 0.9461], ["O", 0.1568, 0.9612, 0.6828], ["O", 0.8271, 0.8085, 0.6751], ["Ga", 0.5063, 0.8218, 0.9506], ["O", 0.3445, 0.1546, 0.9633], ["O", 0.0369, 0.5046, 0.8644], ["O", 0.6266, 0.6093, 0.8034], ["O", 0.6632, 0.8309, 0.9658], ["O", 0.9977, 0.2136, 0.683], ["O", 0.9902, 0.8066, 0.7921], ["Ta", 0.0093, 0.8357, 0.6578], ["O", 0.8053, 0.3387, 0.6774], ["O", 0.0194, 0.5165, 0.9664], ["O", 0.2255, 0.513, 0.6932]]}, "definitions": "The barrier for holes is the channel's valence edge less the insulator's, and that for electrons is the insulator's conduction edge less the channel's. By our own rule, the glass's valence edge passes over one filled level for every 20 anions, which in oxides usually puts it 0.2 to 0.7 eV under the highest, and with nitrogen can put it further. Its conduction edge passes over up to as many empty levels that are spread over fewer than ten atoms.", "run_times": ["r²SCAN and HSE06 on the channel's crystal (8 atoms): 8 s on 16 vCPUs (Intel Xeon).", "melt, quench and vibrations of the glass with PET-MAD, 6 runs (105 atoms): 2,636 to 2,889 s each on 4 vCPUs (AMD EPYC).", "r²SCAN relaxation of the glass in the DFT code, 6 runs (105 atoms): 192 to 932 s each on 16 vCPUs (AMD EPYC, Intel Xeon).", "levels of the glass in the DFT code, once with HSE06 and twice with dielectric-dependent PBE0, 6 runs (105 atoms): 303 to 545 s each on 16 vCPUs (AMD EPYC, Intel Xeon).", "melt and quench of the insulator on the channel with PET-MAD, 10 runs (273 atoms): 771 to 1,525 s each on 16 vCPUs (AMD EPYC, Intel Xeon).", "r²SCAN relaxation of the stack in the DFT code, 10 runs (369 atoms): 169 to 576 s each on 16 vCPUs (AMD EPYC, Intel Xeon)."]}